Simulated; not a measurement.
{"formula": "Sc6AsS4", "space_group": "Cmcm", "property": "optical response and colour of a metal", "method": {"name": "r²SCAN", "program": "dft", "known_error": "In our tests on 21 metals, its reflectance near 633 nm missed the measured one by 4 percentage points in the median, but by 19 to 28 in copper, TiN and AuAl₂, and in an earlier test by 38 in VN."}, "notes": ["The spectrum is that of independent particles, without local fields or spin–orbit coupling. The free electrons' damping isn't calculated, but taken as 0.1 eV. The transitions between bands are smeared by 0.1 eV, and their lifetimes, which would smooth peaks and dips, are left out.", "A reflectance is a flat surface's at normal incidence, and the colour is that of its mirror reflection in daylight. They and ε are means over polarisations. The film is free-standing and has that mean ε, and the sunlight is AM1.5G. The sphere is far smaller than the wavelength, and a value for a range is a mean over photon energy.", "The lowest plasmon is taken as the first energy at which ε₁ rises through zero with an ε₂ under 2, or under 5 if that zero is sharp. The strongest peak of energy loss can lie far higher. Over 8 eV ε₁ often grazes zero, so the plasmon can be many eV wide, and another zero could have counted. Its energy hasn't been tested against measurement."], "structure": {"cell": {"a": 3.679, "b": 12.037, "c": 18.433}, "sites": [["Sc", "4a", 0, 0, 0], ["Sc", "4c", 0, 0.1661, 0.25], ["Sc", "8f", 0, 0.2726, 0.5921], ["Sc", "8f", 0, 0.4494, 0.1648], ["As", "4c", 0, 0.8287, 0.25], ["S", "8f", 0, 0.0862, 0.1258], ["S", "8f", 0, 0.3595, 0.0398]], "relaxed_in": "r²SCAN", "starting_structure": "a calculated one from the Alexandria database"}, "values": {"unscreened_plasma_energy_of_free_electrons_eV": 2.37, "least_unscreened_plasma_energy_over_polarisations_eV": 2.13, "polarisation_of_plasmon_and_onset": "along b", "lowest_plasmon_eV": 18.93, "interband_onset_eV": null, "reflectance_percent": {"450 nm": 32, "550 nm": 49, "633 nm": 56, "650 nm": 57}, "permittivity_at_633_nm": {"ε1": -5.4, "ε2": 9.1}, "interband_ε2": {"0.5 eV": 70, "0.75 eV": 45, "1 eV": 35, "1.25 eV": 25, "1.5 eV": 15, "2 eV": 8.7, "3 eV": 3.7, "5 eV": 6.2}, "plasmonic_quality_−ε1/ε2_at_633_nm": 0.59, "colour_CIELAB": {"L*": 75, "a*": 1, "b*": 19, "C*": 19}, "sunlight_absorbed_by_an_opaque_piece_percent": 44, "daylight_through_a_10_nm_film_percent": 51, "width_of_hyperbolic_range_eV": 0.0, "absorption_of_a_small_sphere_in_water_um2_per_um3": {"400 to 700 nm": 35, "700 to 1350 nm": 7.2}, "mean_interband_ε2_from_800_to_2500_nm": 36}, "ground_state": {"method": "r²SCAN", "program": "dft", "energy_above_hull_meV_per_atom": 13, "magnetic_order": "none"}, "notes_on_the_results": {"notes": ["The free electrons' plasma energy is 2.37 eV (2.4 along a, 2.6 along b and 2.1 along c). The plasmon is given for light polarised along b, where the crystal conducts best. That polarisation's ε₁ first rises through zero at 2.74 eV, but with an ε₂ of 4.5 that is too damped to count as a plasmon. With such a loss a zero counts only if its width is under a fifth of its energy, and this one's width is 1.83 eV. The lowest zero that is sharp, or has little loss, is the plasmon at 18.93 eV.", "Up to 8 eV, the mean ε₂ of the transitions between bands has a local peak of 7.1 at 6.4 eV. For light polarised along b, the ε₂ of the transitions between bands is already over 1 at 0.3 eV, the lowest energy that is looked at, so no onset is given. A clear window, in which it stays under 1 just above the plasmon, is looked for only where the plasmon lies under 5 eV.", "At 633 nm, depending on the polarisation, it reflects 51% along a, 57% along b and 61% along c, a contrast of 9 points by the unrounded values.", "Between 0.5 and 5 eV, a small sphere of it in water absorbs with its most prominent peak at 2.66 eV, where its cross-section for each volume is 47 μm² per μm³ and ε is −2.0 + 3.9i for the polarisation that absorbs most. The sphere's plasmon needs ε₁ near −3.5 and a small ε₂.", "From 7.05 eV to 8 eV, the highest that is looked at, ε₁ is negative for one polarisation and positive for another, and that is the widest of several such stretches. But to count as hyperbolic it has to be larger in size than ε₂ in both, and no such range is 0.05 eV wide. Within that stretch it comes nearest at 7.52 eV, where ε is −0.63 + 5.7i along a, −0.68 + 5.7i along b and 0.46 + 5.5i along c."]}, "run_times": {"this_property": ["r²SCAN single point with independent-particle optics (22 atoms, 160 k-points, 179 empty bands): 57 min on 16 vCPUs (AMD EPYC)."]}}